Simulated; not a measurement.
{"formula": "Zr2GaAl2", "space_group": "Fdd2", "property": "Bader charges", "method": {"name": "r²SCAN, with Bader's analysis of the density", "program": "our DFT code", "known_error": "In our tests on over 100 crystals, our DFT code's and VASP's mean charges of an element differed by 0.01 e in the median, and by about 0.3 e at most, in perchlorates, where our DFT code's match a calculation with all the electrons."}, "notes": ["A Bader charge is not an oxidation state: in a salt it's usually smaller, and in an alloy it also counts how the atoms share the space.", "Our own script averages the atoms' charges, and gives any maximum of the density on a bond between two like atoms of a non-metal or metalloid to those atoms.", "Electrons between the atoms, as in an electride, count as an atom's unless the density has a maximum there."], "values": {"mean_charges_e": {"Zr": 1.11, "Ga": -1.43, "Al": -0.39}, "mean_basin_volumes_Å3": {"Zr": 16.8, "Ga": 22.2, "Al": 18.1}}, "structure": {"cell": {"a": 9.567, "b": 13.722, "c": 5.604}, "sites": [["Zr", "16b", 0.0682, 0.1972, 0], ["Ga", "8a", 0, 0, 0.127], ["Al", "16b", 0.0683, 0.1137, 0.5022]], "relaxed_in": "r²SCAN", "starting_structure": "a calculated one, made by putting other elements into a structure from the Materials Project or the Crystallography Open Database and relaxing it with the learned potential PET-OMat"}, "ground_state": {"method": "r²SCAN", "program": "our DFT code", "energy_above_hull_meV_per_atom": 46, "magnetic_order": "none"}, "run_times": {"this_property": ["Our DFT code, r²SCAN single point with Bader charges (10 atoms, 504 k-points): 50 s on 4 vCPUs (AMD EPYC)."]}}